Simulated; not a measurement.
{"stack_from_the_bottom_up": "W(110) | about 15 O atoms per nm² | W(110)", "subject": "The electrical resistance and the adhesion of a join that holds foreign atoms, such as an etch, a precursor or the air leaves, as at the floor of a via in a chip's wiring.", "series": ["Conductors on both sides of about 15 O atoms per nm² (what changes is the conductor)", "W(110) | about 15 O atoms per nm² | another conductor (what changes is that conductor, and with it the match of the lattices)", "O between two crystals of W(110) (what changes is its amount)"], "method": {"structure": "Plane-wave PAW r²SCAN in our DFT code, at 0 K, with a smooth cutoff centred on 540 eV and no spin–orbit coupling. The slab has 89 atoms and 57 Å², with vacuum beyond it and a dipole correction. Its crystals share one plane lattice, at which each bulk was relaxed along the normal. Each lead's outer planes keep that bulk's spacing, and the upper ones move as one block. The rest was relaxed with 14 k-points in the plane and 0.2 eV of Gaussian smearing, without spin.", "search": "The learned potentials PET-MAD-XS and PET-MAD proposed forms, in 810 relaxations and short anneals. Those varied each crystal's translation and twin, the foreign atoms' places, and the number of each lead's atoms at its face (by whole formula units), which come from or go to its bulk. 4 of 4 independent searches ended within 0.01 J/m² of PET-MAD's lowest. r²SCAN relaxed 12 forms, and the lowest that kept both leads' crystals whole is given, whose start PET-MAD had put 0.09 J/m² over its own. The faces, their orientation and the repeat were chosen, and the foreign atoms were kept at the join and from forming a gas's molecules, so their loss wasn't tried.", "resistance": "Landauer transmission at zero bias between two semi-infinite perfect crystals, from plane-wave PAW DFT in our DFT code, in r²SCAN, PBEsol, LAK (the meta-GGA of Lebeda, Aschebrock and Kümmel) and PBEsol+SOC (with spin–orbit coupling), all on one structure. The junction's potential comes from a slab of 169 atoms, with about 15 Å or more of each crystal, k-points that span 38 Å or more, a Gaussian smearing of 0.1 eV and no search for lower electronic states. Each crystal's potential comes from a bulk run of its own. The plane waves fade out smoothly around 540 eV in r²SCAN, 510 eV in PBEsol, 570 eV in LAK and 510 eV in PBEsol+SOC. The conductance per area, G, is averaged over the electrons' energies at 300 K, with the atoms at rest, and is summed over 100 inequivalent k-points in r²SCAN, on a fixed mesh of 14×14. With G₁ and G₂ the perfect crystals' ballistic conductances, the specific resistance is 1/G − (1/G₁ + 1/G₂)/2, a formula that takes the arriving electrons' directions to be randomised. 1 fΩ m² is 10⁻¹⁵ Ω m².", "adhesion": "The work of separation is the least that was found for a cut at the join, with the foreign atoms free to take any place on either face, so a fast crack may need more. The leads' atoms only relax after each such move, though that can rebuild a face. None comes from or goes to the bulk on parting, so the faces keep any vacancies of the join. The potentials relaxed 1,005 partings, and r²SCAN their best 6. Those came from two independent searches, whose works agreed within 0.01 J/m². They tried other places for the foreign atoms only in cuts that ran among them or within about a plane of the nearest, though then from any depth, and only relaxed the other cuts. Each half keeps the stack's plane lattice, and was shaken and relaxed by r²SCAN, with no other search for reconstructions. The energies are single points with 30 k-points and 0.15 eV of smearing, extrapolated to none, each with a search for lower electronic states, which tries other magnetic orders in r²SCAN only. PBEsol and RPBE use r²SCAN's structures, scaled evenly to their own mean volume of the two leads."}, "checks_and_errors": {"resistance": "This method missed its lab check. On sharp joins of 27 pairs of elemental metals, the main method differed from the resistances measured in cold, mostly sputtered multilayers by a factor of 1.8 on average, with 16 too high, and several off by over threefold. A magnet counted by a quarter of the sum of its two spins' resistances. Without the 4 pairs that mix most in those samples the mean factor was 1.6. Where two pairs' measurements differ by over 75%, it ordered them rightly 83% of the time. Through a layer of h-BN it was many orders of magnitude under the one measurement, whose transferred sheet may not have been in clean contact. We found no usable measurement for a conducting liner, a residue or a compound's join. As a second code, SIESTA with TBtrans repeated 88 of our smaller junctions in PBEsol, on the same structures and by the same formula. Of those, 53 had a liner or residue, and 81 were drawn at random. It gave no result on 2 more. It hadn't finished 2 more. Our DFT code's whole resistance differed from SIESTA's by a median 1.9%, and by at most 17%.", "adhesion": "Works of adhesion missed our lab check, on 12 similar pairs, nearly all with Cu. Clean cells at 0 K differed from the measurements, most of which were made hot, by 99% of their size on average (10 too high).", "our_tests_of_these_stacks": "In 12 stacks, longer leads with refined k-points moved the resistance by under 4%, but by 9% through graphene. In eight, denser k-points moved the work by under 1%. The structure is far less sure. Nearly tied forms have differed twofold in resistance. In ten such joins a repeat of 1.6 to 2 times the area, with nearly the same amount, changed the resistance by a median 11% and by up to 33%. It changed the work by a median 11% and by up to 43%, except that the weakest join's doubled. Those changes include any misses of the searches. In 12 drawn at random, a search of twice the effort from another seed ended over 0.01 J/m² lower twice and higher twice, by up to 0.09 J/m² (about 4% of a typical work). ", "limits": "A join with foreign atoms is in the lowest form that was found with the conductors' faces free to rearrange, and not as a process would leave it. Leads of one conductor are aligned or twinned, so their clean join has no ordinary grain boundary and little or no resistance, whereas two conductors' has its own. The repeat is too small for wide islands. Semilocal functionals can make an oxide or a halide conduct too well."}, "layers_in_r²SCAN": {"lower W": {"crystal": "bcc", "surface_cells": 8, "principal_strains_in_the_plane_percent": [0.0, 0.0], "strain_along_the_normal_percent": 0.0}, "O": {"atoms": {"O": 9}, "atoms_per_nm2": 15.8, "range_of_their_heights_A": 1.29}, "upper W": {"crystal": "bcc", "surface_cells": 8, "principal_strains_in_the_plane_percent": [0.0, 0.0], "strain_along_the_normal_percent": 0.0, "least_angle_between_its_closest_rows_and_those_of_the_crystal_below_deg": 0}, "the_conductor's_atoms_at_the_join_beyond_two_perfect_faces": 0}, "resistance": {"by_method": {"r²SCAN": {"specific_resistance_fOhm_m2": 5.19, "conductance_per_fOhm_m2": 0.1552, "perfect_crystal's_ballistic_conductance_per_fOhm_m2": 0.801, "percent_of_channels_reflected": 80.6, "change_in_the_resistance_on_every_other_k_point_percent": 4.3}, "PBEsol": {"specific_resistance_fOhm_m2": 4.32, "conductance_per_fOhm_m2": 0.1838, "perfect_crystal's_ballistic_conductance_per_fOhm_m2": 0.89, "percent_of_channels_reflected": 79.3, "change_in_the_resistance_on_every_other_k_point_percent": 0.6}, "LAK": {"specific_resistance_fOhm_m2": 5.91, "conductance_per_fOhm_m2": 0.1361, "perfect_crystal's_ballistic_conductance_per_fOhm_m2": 0.697, "percent_of_channels_reflected": 80.5, "change_in_the_resistance_on_every_other_k_point_percent": 5.0}, "PBEsol+SOC": {"specific_resistance_fOhm_m2": 5.14, "conductance_per_fOhm_m2": 0.1544, "perfect_crystal's_ballistic_conductance_per_fOhm_m2": 0.746, "percent_of_channels_reflected": 79.3, "change_in_the_resistance_on_every_other_k_point_percent": -0.2}}, "range_across_methods_as_percent_of_their_mean": 31.1, "what_it_adds_to_a_via_of_10_by_10_nm_in_r²SCAN_ohm": 51.9}, "adhesion": {"the weakest cut": {"work_of_separation_J_m2": {"r²SCAN": 1.22, "PBEsol": 1.19, "RPBE": 0.32}, "O_atoms_on_each_half": {"lower": 5, "upper": 4}, "outer_layers_of_each_relaxed_half_ending_at_its_face": {"lower": "8 W / 8 W / 5 O", "upper": "8 W / 8 W / 4 O"}, "work_functions_of_the_parted_faces_in_r²SCAN_eV": {"lower half": 5.38, "upper half": 5.07}}}, "the_last_work_in_two_codes_by_r²SCAN_on_the_relaxation's_k_points_J_m2": {"VASP": 1.22, "our DFT code": 1.21}, "other_low_forms": [{"r²SCAN_energy_over_the_given_form_J_m2": 0.129, "r²SCAN_specific_resistance_fOhm_m2": 3.52}], "with_copper_for_comparison": {"Cu(111) | about 15 O atoms per nm² | Cu(111)": {"specific_resistance_fOhm_m2": {"r²SCAN": 2.24, "PBEsol": 2.09, "LAK": 2.35}, "work_of_separation_J_m2": {"r²SCAN": 0.81, "PBEsol": 0.86}, "notes": ["On parting, 12 Cu of the leads moved by over 1 Å (up to 3.9), and the work includes whatever that rebuilding gains."]}}, "bonds_and_charges_in_r²SCAN": {"O": {"its_atoms": {"O": {"atoms": 9, "mean_bader_charge_e": -1.2}}, "their_neighbours": {"O-O": {"shortest_A": 2.28}, "O-W": {"shortest_A": 1.99, "within_2.53_A": {"for_each_atom": 4.0, "mean_A": 2.13}}}, "the_leads'_atoms_that_it_touches_beyond_that_range": {"W": {"atoms": 16, "mean_bader_charge_e": 0.64}}}, "the leads' deeper relaxed planes": {"lower W": {"W": {"atoms": 16, "mean_bader_charge_e": 0.03}}, "upper W": {"W": {"atoms": 16, "mean_bader_charge_e": 0.01}}}, "net_bader_charge_e_per_nm2": {"O": -19.0}}, "notes": ["From the bottom up, the repeat's layers of atoms around the O are 8 W / 8 W / 8 O / 1 O / 8 W / 8 W, with 2.2, 1.3, 1.2, 0.9 and 2.2 Å between their mean heights. One plane there is crossed by no bond of under 3.16 Å between the leads' atoms."], "structure": {"about": "The relaxed slab. Its first 16 atoms and its next 16 are perfect crystal, which the lower and the upper lead continue.", "cell_A": [[7.7624, 0.0, 0.0], [2.5875, 7.3185, 0.0], [0.0, 0.0, 36.0]], "atoms_A": [["W", 5.175, 3.659, 8.741], ["W", 5.175, 6.404, 8.741], ["W", 2.587, 1.83, 8.741], ["W", 2.587, 4.574, 8.741], ["W", 0.0, 0.0, 8.741], ["W", 7.762, 2.744, 8.741], ["W", 7.762, 5.489, 8.741], ["W", 5.175, 0.915, 8.741], ["W", 6.469, 4.574, 6.5], ["W", 3.881, 0.0, 6.5], ["W", 3.881, 2.744, 6.5], ["W", 3.881, 5.489, 6.5], ["W", 1.294, 0.915, 6.5], ["W", 1.294, 3.659, 6.5], ["W", 9.056, 6.404, 6.5], ["W", 6.469, 1.83, 6.5], ["W", 3.553, 5.945, 25.617], ["W", 3.553, 3.201, 25.617], ["W", 3.553, 0.456, 25.617], ["W", 6.141, 5.03, 25.617], ["W", 6.141, 2.286, 25.617], ["W", 8.728, 6.86, 25.617], ["W", 8.728, 4.116, 25.617], ["W", 0.966, 1.371, 25.617], ["W", 4.847, 6.86, 27.858], ["W", 4.847, 4.116, 27.858], ["W", 4.847, 1.371, 27.858], ["W", 7.434, 5.945, 27.858], ["W", 7.434, 3.201, 27.858], ["W", 7.434, 0.456, 27.858], ["W", 2.259, 5.03, 27.858], ["W", 2.259, 2.286, 27.858], ["W", 1.37, 0.788, 15.461], ["W", 1.389, 3.519, 15.467], ["W", 9.136, 6.28, 15.455], ["W", 6.594, 1.736, 15.434], ["W", 6.555, 4.454, 15.455], ["W", 6.55, 7.202, 15.516], ["W", 3.973, 2.629, 15.461], ["W", 3.923, 5.336, 15.434], ["W", 2.605, 1.802, 13.234], ["W", 2.594, 4.544, 13.214], ["W", 2.608, 7.29, 13.226], ["W", 7.786, 2.725, 13.214], ["W", 7.778, 5.464, 13.237], ["W", 5.187, 0.882, 13.254], ["W", 5.192, 3.628, 13.227], ["W", 5.199, 6.379, 13.254], ["W", 3.883, 2.737, 10.984], ["W", 3.885, 5.485, 10.981], ["W", 1.299, 0.91, 10.984], ["W", 1.295, 3.657, 10.979], ["W", 9.058, 6.404, 10.982], ["W", 6.47, 1.826, 10.98], ["W", 6.468, 4.573, 10.982], ["W", 3.885, -0.005, 10.989], ["W", 7.46, 3.202, 18.928], ["W", 7.435, 0.441, 18.905], ["W", 2.248, 5.006, 18.927], ["W", 2.241, 2.316, 18.918], ["W", 4.723, 6.781, 18.913], ["W", 4.864, 4.11, 18.906], ["W", 4.96, 1.462, 18.914], ["W", 7.443, 5.934, 18.917], ["W", 8.732, 4.11, 21.146], ["W", 0.97, 1.364, 21.131], ["W", 3.531, 5.932, 21.151], ["W", 3.56, 3.195, 21.131], ["W", 3.547, 0.464, 21.153], ["W", 6.142, 5.043, 21.123], ["W", 6.161, 2.301, 21.151], ["W", 8.716, 6.862, 21.124], ["W", 2.259, 5.029, 23.375], ["W", 2.259, 2.287, 23.376], ["W", 4.846, 6.86, 23.372], ["W", 4.848, 4.116, 23.378], ["W", 4.847, 1.372, 23.372], ["W", 7.435, 5.944, 23.373], ["W", 7.436, 3.201, 23.374], ["W", 7.433, 0.455, 23.379], ["O", 4.863, 4.108, 16.768], ["O", 5.071, 1.533, 16.755], ["O", 2.265, 4.991, 16.774], ["O", 3.775, 0.143, 18.011], ["O", 7.438, 0.442, 16.769], ["O", 2.29, 2.245, 16.807], ["O", 4.619, 6.703, 16.756], ["O", 7.512, 5.839, 16.721], ["O", 7.471, 3.184, 16.774]]}, "run_times": ["r²SCAN relaxation of a bulk crystal, in our DFT code (1 atoms): 5 s on 8 vCPUs (AMD EPYC).", "r²SCAN relaxation of the bulk crystals on their common plane lattice, in our DFT code (1 atoms): 9 s on 16 vCPUs (AMD EPYC).", "search for the stack's forms with the learned potentials PET-MAD-XS and PET-MAD, 4 runs (89 atoms): 1,074 to 1,590 s each on 16 vCPUs (AMD EPYC).", "r²SCAN relaxation of the stack, in our DFT code, 12 runs (87 to 89 atoms): 21 to 92 s each on one H200.", "r²SCAN single point of a strained bulk crystal, in our DFT code (1 atoms): 16 s on 16 vCPUs (AMD EPYC).", "r²SCAN single point, in our DFT code, 4 runs (44 to 89 atoms): 27 to 62 s each on one H200.", "search for the weakest cut with the learned potentials PET-MAD-XS and PET-MAD, 2 runs (89 atoms): 278 to 284 s each on 16 vCPUs (AMD EPYC).", "r²SCAN relaxation of one of the parted halves, in our DFT code, 12 runs (43 to 46 atoms): 9 to 18 s each on one H200.", "PBEsol relaxation of a bulk crystal, in our DFT code (1 atoms): 5 s on 16 vCPUs (AMD EPYC).", "PBEsol single point, in our DFT code, 3 runs (44 to 89 atoms): 15 to 38 s each on one H200.", "RPBE relaxation of a bulk crystal, in our DFT code (1 atoms): 6 s on 16 vCPUs (AMD EPYC).", "RPBE single point, in our DFT code, 3 runs (44 to 89 atoms): 18 to 39 s each on one H200.", "r²SCAN transmission in our DFT code, 2 runs (169 atoms): 77 to 89 s each on one H200.", "PBEsol transmission in our DFT code (169 atoms): 77 s on one H200.", "LAK transmission in our DFT code (169 atoms): 94 s on one H200.", "PBEsol+SOC transmission in our DFT code (169 atoms): 416 s on one H200."]}